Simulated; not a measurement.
{"formula": "Ga2O3", "crystal": "β-Ga2O3", "space_group": "C2/m", "property": "how much a point defect lowers the lattice thermal conductivity", "of": {"defect": "Si on Ga's site", "site": "4i (0.0907, 0, 0.295)", "charge": 1, "unpaired_electrons": 0, "guest's_distance_from_that_site_in_r²SCAN_Å": 0.01, "masses_amu": {"Si": 28.1, "Ga": 69.7}, "1e20_per_cm3_as_percent_of_the_atoms": 0.11}, "series": ["Defects on Ga's site in β-Ga2O3, at a charge of +1, as scatterers of heat", "Si on Ga's site in β-Ga2O3, at each charge, as a scatterer of heat", "Si on Ga's site in different crystals, at a charge of +1, as a scatterer of heat"], "method": {"programs": "VASP 6.6.1 for the forces, phono3py 4.13 for three-phonon scattering and the Boltzmann equation, FourPhonon 1.3 for four-phonon scattering, and our own scripts for the sum over the three lowest branches, isotope scattering (by Tamura's formula), relaxations, force constants and T-matrix", "steps": ["The defect's spin and starting structure were taken from a separate search of ours in VASP, among several structures. By that search's energies in r²SCAN, set against HSE06's band edges, this is its stable charge for Fermi levels from 0 to 4.17 eV above the valence-band top, in a gap of 4.2 eV.", "It was relaxed in r²SCAN in supercells of 90 and 160 sites, and from r²SCAN's structure in HSE06 and in PBEsol in 90, each at that method's own lattice constants, in a uniform background charge. Its distances and stretching constants are given for the large supercell in r²SCAN, and for the small one in the other two.", "In each of those, force constants were calculated for the guest and its first neighbours, and for any far-moved or spin-bearing atoms and their neighbours, by moves of ±0.02 Å, with symmetry used for equivalent atoms. In r²SCAN's small supercell that was done for the nearest 15 atoms, out to about the second neighbours, and every method takes the outer ones' part from there. HSE06 and PBEsol take the change from the small supercell to the large one from r²SCAN. Further out, to about 9 Å, the change in the force constants comes from the defect's strain and the pure crystal's third-order constants.", "Each phonon's rate of scattering is the T-matrix's, which holds to all orders for one defect in an endless crystal (after Mingo and others, 2010). It's averaged over the defect's orientations, multiplied by the concentration, and added to the phonon's other rates. A rate that is given for a frequency is a weighted mean over the phonons within about 12% of it, each scaled to it as the fourth power (or within about 20% and as the square, for the pure crystal's). So near a sharp resonance it can be far from the rate at that very frequency. Mass and bonds interfere, so their separate parts don't add up to the whole. A resonance here is a frequency at which one scattering channel's phase shift rises through an odd multiple of π/2, where that channel scatters as strongly as it can. It may be sharp or very broad, and is counted only if the shift goes on by at least 0.1π before it falls back. The shifts are found with the crystal's spectrum smoothed over about 0.2% of its highest frequency, so a resonance that needs a sharper feature of that spectrum, such as a flat band's edge, isn't counted. In 200 tests on coarser grids of frequencies and wavevectors, 96% gave the same result within 3%. In the others the lowest resonance moved by up to 60%, or was found on only one grid.", "The pure crystal was relaxed in each method, at 0 K and with no thermal expansion. HSE06's was relaxed in r²SCAN with the hybrid's change in the forces and stress added, as found in a supercell of 90 atoms.", "Its harmonic force constants come from moving each atom by ±0.02 Å, in r²SCAN in a supercell of 160 atoms. HSE06's and PBEsol's are those, plus the method's own difference from r²SCAN in 90 atoms. Each supercell has one k-point, away from Γ, and a cutoff of 420 eV. The dipoles' long-range part has VASP's Born charges in PBEsol, and the electronic permittivity in r²SCAN from our DFT code. It's multiplied by 1.05 in HSE06 and 0.91 in PBEsol, as fitted to their distant force constants.", "Its third- and fourth-order constants were fitted to the forces in small, randomly shaken supercells, in r²SCAN and in PBEsol. HSE06 has no fit of its own. It takes r²SCAN's, with the third order multiplied by 0.99, the ratio of the two methods' cubic forces in one shaken supercell.", "The conductivity is the lattice's alone, with three-phonon, four-phonon and natural isotope scattering, and is a mean over directions unless one is named. Relaxation times were summed over a mesh of 2,990 wavevectors, except in the three lowest branches, which our own script summed over 6,000 distinct ones that crowd towards Γ. There the three- and four-phonon rates are interpolated, with the three-phonon ones near Γ calculated on meshes two and four times as fine. For longer waves than were calculated, both are taken to fall as the square of the frequency. What the full solution of the Boltzmann equation adds to the relaxation times' result was taken from a mesh of 126 wavevectors, and the tunnelling between branches was added."], "known_error": "This method missed our pass mark against measurements at 300 K. For 11 impurities that give few free carriers, r²SCAN's added thermal resistivity is typically off by a factor of 1.6, either way, where the mark was 1.5. The worst three are off by 2.5 to 3, and the conductivity itself typically by 22%. Of 21 pairs of their samples that differ clearly, 15 are in the right order. A twelfth impurity gave no result. No oxide is in that check. It's much worse for dopants that give free carriers. For five in Si, 3C-SiC and GaN, the measured added resistivity is typically four times r²SCAN's, and can be far more, probably because the carriers' own scattering is left out. So these values aren't those of a crystal with that many free carriers. The change in the force constants is cut off beyond the nearest atoms, in every method alike. Against r²SCAN's own forces for a frozen sound wave, on ten dopants, that put the bonds' part of the scattering off by about 10% in the middle of the acoustic band, and by a typical factor of 1.5 (2.7 at worst) at the lowest frequencies tested, either way. Against published calculations of 12 defects, r²SCAN's added resistivity is within 40% for nine. For three shallow dopants it's about two to four times smaller than theirs, which we haven't explained."}, "results": {"r²SCAN": {"mean_conductivity_at_300_K_without_free_carriers_W_per_m_K": {"pure": 19.0, "1e17 per cm³": 19.0, "1e18 per cm³": 19.0, "1e19 per cm³": 18.8, "1e20 per cm³": 16.9, "1e21 per cm³": 11.0}, "defects_per_cm3_that_lower_it_by": {"a tenth": 8.5e+19, "half": "over 1e21"}, "with_1e20_defects_per_cm3": {"fall_at_300_K_percent": 11, "added_thermal_resistivity_at_300_K_m_K_per_kW": 6.8, "conductivity_at_300_K_with_part_of_the_scattering_W_per_m_K": {"the change of mass alone": 18.5, "the change of the bonds alone": 17.1}, "other_conductivities_W_per_m_K": {"along a, at 300 K": {"pure": 14.1, "with_defects": 12.8}, "along b, at 300 K": {"pure": 24.5, "with_defects": 21.0}, "across a and b, at 300 K": {"pure": 18.6, "with_defects": 16.7}, "at 200 K": {"pure": 32.5, "with_defects": 26.7}, "at 400 K": {"pure": 13.6, "with_defects": 12.5}, "at 600 K": {"pure": 8.71, "with_defects": 8.26}, "with boundaries that limit free paths to 20 nm, at 300 K": {"pure": 6.17, "with_defects": 5.51}, "with boundaries that limit free paths to 100 nm, at 300 K": {"pure": 10.2, "with_defects": 8.8}, "with boundaries that limit free paths to 1000 nm, at 300 K": {"pure": 15.0, "with_defects": 13.0}}, "below_which_half_of_the_heat_is_carried_by_relaxation_times_at_300_K": {"frequency_THz": {"pure": 2.3}, "free_path_nm": {"pure": 79}}, "mean_scattering_rates_of_phonons_at_300_K_per_ns": {"1 THz": {"by_the_defects": 0.18, "by_their_mass_alone": 0.027, "by_their_bonds_alone": 0.15, "in_the_pure_crystal": 16}, "1.5 THz": {"by_the_defects": 1.4, "by_their_mass_alone": 0.14, "by_their_bonds_alone": 1.3, "in_the_pure_crystal": 36}, "2 THz": {"by_the_defects": 10, "by_their_mass_alone": 0.49, "by_their_bonds_alone": 11, "in_the_pure_crystal": 63}, "3 THz": {"by_the_defects": 48, "by_their_mass_alone": 2.4, "by_their_bonds_alone": 48, "in_the_pure_crystal": 130}, "4 THz": {"by_the_defects": 59, "by_their_mass_alone": 11, "by_their_bonds_alone": 54, "in_the_pure_crystal": 210}, "6 THz": {"by_the_defects": 65, "by_their_mass_alone": 32, "by_their_bonds_alone": 46, "in_the_pure_crystal": 320}}}, "lowest_resonance": {"frequency_THz": 5.8}, "the_guest's_neighbours": [{"to": "3 O", "distance_Å": 1.65, "stretching_constant_eV_per_Å2": 19.9}, {"to": "1 O", "distance_Å": 1.66, "stretching_constant_eV_per_Å2": 18.0}], "Ga's_neighbours_in_the_pure_crystal": [{"to": "3 O", "distance_Å": 1.84, "stretching_constant_eV_per_Å2": 13.2}, {"to": "1 O", "distance_Å": 1.87, "stretching_constant_eV_per_Å2": 10.5}], "principal_stiffnesses_against_moving_that_atom_alone_eV_per_Å2": {"Si": [37.0, 42.4, 43.8], "Ga in the pure crystal": [19.5, 24.7, 26.8]}}, "HSE06": {"mean_conductivity_at_300_K_without_free_carriers_W_per_m_K": {"pure": 16.4, "1e17 per cm³": 16.4, "1e18 per cm³": 16.4, "1e19 per cm³": 16.2, "1e20 per cm³": 14.7, "1e21 per cm³": 9.78}, "defects_per_cm3_that_lower_it_by": {"a tenth": 9.6e+19, "half": "over 1e21"}, "with_1e20_defects_per_cm3": {"fall_at_300_K_percent": 10, "added_thermal_resistivity_at_300_K_m_K_per_kW": 7.0, "conductivity_at_300_K_with_part_of_the_scattering_W_per_m_K": {"the change of mass alone": 16.0, "the change of the bonds alone": 14.9}, "other_conductivities_W_per_m_K": {"along a, at 300 K": {"pure": 12.1, "with_defects": 11.1}, "along b, at 300 K": {"pure": 20.9, "with_defects": 18.3}, "across a and b, at 300 K": {"pure": 16.3, "with_defects": 14.8}, "at 200 K": {"pure": 27.7, "with_defects": 23.2}, "at 400 K": {"pure": 11.8, "with_defects": 10.9}, "at 600 K": {"pure": 7.61, "with_defects": 7.27}, "with boundaries that limit free paths to 20 nm, at 300 K": {"pure": 5.65, "with_defects": 5.1}, "with boundaries that limit free paths to 100 nm, at 300 K": {"pure": 9.04, "with_defects": 7.93}, "with boundaries that limit free paths to 1000 nm, at 300 K": {"pure": 13.1, "with_defects": 11.5}}, "below_which_half_of_the_heat_is_carried_by_relaxation_times_at_300_K": {"frequency_THz": {"pure": 2.2}, "free_path_nm": {"pure": 74}}, "mean_scattering_rates_of_phonons_at_300_K_per_ns": {"1 THz": {"by_the_defects": 0.24, "by_their_mass_alone": 0.027, "by_their_bonds_alone": 0.21, "in_the_pure_crystal": 21}, "1.5 THz": {"by_the_defects": 2.1, "by_their_mass_alone": 0.13, "by_their_bonds_alone": 2.1, "in_the_pure_crystal": 47}, "2 THz": {"by_the_defects": 18, "by_their_mass_alone": 0.49, "by_their_bonds_alone": 20, "in_the_pure_crystal": 82}, "3 THz": {"by_the_defects": 58, "by_their_mass_alone": 2.1, "by_their_bonds_alone": 57, "in_the_pure_crystal": 160}, "4 THz": {"by_the_defects": 64, "by_their_mass_alone": 9.9, "by_their_bonds_alone": 60, "in_the_pure_crystal": 280}, "6 THz": {"by_the_defects": 63, "by_their_mass_alone": 37, "by_their_bonds_alone": 45, "in_the_pure_crystal": 380}}}, "lowest_resonance": {"frequency_THz": 5.8}, "the_guest's_neighbours": [{"to": "1 O", "distance_Å": 1.64, "stretching_constant_eV_per_Å2": 20.7}, {"to": "2 O", "distance_Å": 1.65, "stretching_constant_eV_per_Å2": 19.6}, {"to": "1 O", "distance_Å": 1.66, "stretching_constant_eV_per_Å2": 18.1}], "Ga's_neighbours_in_the_pure_crystal": [{"to": "3 O", "distance_Å": 1.84, "stretching_constant_eV_per_Å2": 12.8}, {"to": "1 O", "distance_Å": 1.87, "stretching_constant_eV_per_Å2": 9.9}], "principal_stiffnesses_against_moving_that_atom_alone_eV_per_Å2": {"Si": [37.9, 43.5, 44.8], "Ga in the pure crystal": [19.4, 24.2, 26.8]}}, "PBEsol": {"mean_conductivity_at_300_K_without_free_carriers_W_per_m_K": {"pure": 17.2, "1e17 per cm³": 17.2, "1e18 per cm³": 17.2, "1e19 per cm³": 17.0, "1e20 per cm³": 15.5, "1e21 per cm³": 10.4}, "defects_per_cm3_that_lower_it_by": {"a tenth": 1e+20, "half": "over 1e21"}, "with_1e20_defects_per_cm3": {"fall_at_300_K_percent": 9.8, "added_thermal_resistivity_at_300_K_m_K_per_kW": 6.3, "conductivity_at_300_K_with_part_of_the_scattering_W_per_m_K": {"the change of mass alone": 16.7, "the change of the bonds alone": 15.7}, "other_conductivities_W_per_m_K": {"along a, at 300 K": {"pure": 12.5, "with_defects": 11.5}, "along b, at 300 K": {"pure": 22.4, "with_defects": 19.7}, "across a and b, at 300 K": {"pure": 16.8, "with_defects": 15.3}, "at 200 K": {"pure": 29.1, "with_defects": 24.6}, "at 400 K": {"pure": 12.3, "with_defects": 11.5}, "at 600 K": {"pure": 7.93, "with_defects": 7.58}, "with boundaries that limit free paths to 20 nm, at 300 K": {"pure": 5.83, "with_defects": 5.27}, "with boundaries that limit free paths to 100 nm, at 300 K": {"pure": 9.48, "with_defects": 8.36}, "with boundaries that limit free paths to 1000 nm, at 300 K": {"pure": 13.8, "with_defects": 12.2}}, "below_which_half_of_the_heat_is_carried_by_relaxation_times_at_300_K": {"frequency_THz": {"pure": 2.2}, "free_path_nm": {"pure": 72}}, "mean_scattering_rates_of_phonons_at_300_K_per_ns": {"1 THz": {"by_the_defects": 0.17, "by_their_mass_alone": 0.031, "by_their_bonds_alone": 0.13, "in_the_pure_crystal": 18}, "1.5 THz": {"by_the_defects": 1.2, "by_their_mass_alone": 0.16, "by_their_bonds_alone": 1.0, "in_the_pure_crystal": 40}, "2 THz": {"by_the_defects": 8.4, "by_their_mass_alone": 0.6, "by_their_bonds_alone": 8.7, "in_the_pure_crystal": 70}, "3 THz": {"by_the_defects": 41, "by_their_mass_alone": 3.3, "by_their_bonds_alone": 40, "in_the_pure_crystal": 140}, "4 THz": {"by_the_defects": 57, "by_their_mass_alone": 14, "by_their_bonds_alone": 52, "in_the_pure_crystal": 230}, "6 THz": {"by_the_defects": 76, "by_their_mass_alone": 30, "by_their_bonds_alone": 58, "in_the_pure_crystal": 350}}}, "lowest_resonance": {"frequency_THz": 5.5}, "the_guest's_neighbours": [{"to": "1 O", "distance_Å": 1.66, "stretching_constant_eV_per_Å2": 19.6}, {"to": "2 O", "distance_Å": 1.66, "stretching_constant_eV_per_Å2": 18.5}, {"to": "1 O", "distance_Å": 1.67, "stretching_constant_eV_per_Å2": 16.8}], "Ga's_neighbours_in_the_pure_crystal": [{"to": "3 O", "distance_Å": 1.84, "stretching_constant_eV_per_Å2": 12.2}, {"to": "1 O", "distance_Å": 1.87, "stretching_constant_eV_per_Å2": 9.6}], "principal_stiffnesses_against_moving_that_atom_alone_eV_per_Å2": {"Si": [34.7, 40.1, 41.4], "Ga in the pure crystal": [18.0, 22.8, 25.0]}}}, "agreement": "At 300 K, 1e20 of these defects per cm³ lower the mean conductivity by 11% in r²SCAN, 10% in HSE06 and 9.8% in PBEsol. So the methods agree closely on the added resistivity, whose largest value is 1.11 times the smallest. Beside that of the Ga that it replaces, the guest's mean stiffness is 73% higher in r²SCAN, 79% higher in HSE06 and 77% higher in PBEsol. In every method the change of the bonds alone scatters more than that of mass. The lowest resonance is at 5.8 THz in r²SCAN, 5.8 THz in HSE06 and 5.5 THz in PBEsol.", "structure": {"host": {"cell_in_Å": {"r²SCAN": {"a": 12.276, "b": 3.047, "c": 5.822, "β": 103.8}, "HSE06": {"a": 12.285, "b": 3.042, "c": 5.807, "β": 103.736}, "PBEsol": {"a": 12.273, "b": 3.049, "c": 5.811, "β": 103.733}}, "sites_in_r²SCAN": [["Ga", "4i", 0.0907, 0.0, 0.295], ["Ga", "4i", 0.3412, 0.0, 0.1853], ["O", "4i", 0.1647, 0.0, 0.6094], ["O", "4i", 0.1733, 0.0, 0.0629], ["O", "4i", 0.4963, 0.0, 0.7561]], "starting_structure": "a measured one from the Crystallography Open Database"}, "the_guest's_place_in_r²SCAN_as_fractions_of_the_cell": [0.091, 0.0, 0.298], "nearby_atoms_in_r²SCAN_in_Å_from_the_guest_with_x_along_a_and_y_in_the_plane_of_a_and_b": [["Si", 0.0, 0.0, 0.0], ["O", 0.42, 0.0, 1.59], ["O", -0.89, -1.37, -0.26], ["O", -0.89, 1.37, -0.26], ["O", 1.22, 0.0, -1.12], ["Ga", 0.02, 3.02, -0.02], ["Ga", 0.02, -3.02, -0.02], ["Ga", 3.23, 0.0, -0.6], ["O", -3.26, 0.0, 0.52], ["Ga", 0.11, -1.54, 2.92], ["Ga", 0.11, 1.54, 2.92], ["O", 2.89, -1.53, 0.54], ["O", 2.89, 1.53, 0.54], ["Ga", -2.92, -1.51, -0.65], ["Ga", -2.92, 1.51, -0.65]]}, "notes": {"on all the methods": ["These values are for this defect alone, spread at random, with no clusters or precipitates. The higher concentrations may be far more than the crystal can dissolve.", "A charged defect comes with free carriers or with other defects that balance its charge, and their own scattering is left out, as is any heat that carriers conduct. For a shallow dopant, the free carriers can scatter more than the dopant does.", "The charge's pull on the ions is included only within the supercell. In 16 tests in r²SCAN, carrying it on to 11 Å by Coulomb's law typically raised the added resistivity by about 10% (from −4 to +21%), so it's probably a little low here, unless other charges screen that pull. The rates at the lowest frequencies typically rose by half, and at most nearly threefold, while some others fell. In 56 more tests it moved the lowest resonance by over 10% in about a tenth, and at most by a factor of two.", "Spin–orbit coupling is left out.", "In r²SCAN, the added resistivity at 1e20 per cm³ changes by 3.2% without the finest mesh of wavevectors, by relaxation times, and by 0.18% if the second neighbours' own force constants come from the strain alone.", "One of the pure crystal's shear moduli can be found from its long waves in two ways, which elasticity requires to agree. As speeds of sound, they differ by 8% in r²SCAN, probably from errors in the supercell's most distant force constants. ", "The pure crystal's own force constants and scattering rates were calculated once beforehand, in 1,291 core-hours, which the runs below leave out.", "VASP prints its BRMIX warning once in a charged cell's first, rough run, since that starts from neutral atoms' density. That one is harmless."]}, "run_times": ["r²SCAN relaxation in VASP, 2 runs (90 atoms): 390 to 1,698 s each on 16 vCPUs (AMD EPYC, Intel Xeon).", "r²SCAN force constants in VASP, 5 runs (90 atoms): 1,438 to 2,038 s each on 16 vCPUs (AMD EPYC, Intel Xeon).", "the change in the force constants, and the supercell's stability, 4 runs: 1 to 2 s each on 4 vCPUs (AMD EPYC, Intel Xeon).", "r²SCAN relaxation in VASP (160 atoms): 1,807 s on 32 vCPUs (AMD EPYC).", "r²SCAN force constants in VASP, 4 runs (160 atoms): 1,915 to 3,388 s each on 32 vCPUs (AMD EPYC).", "the T-matrix, and the Boltzmann equation in phono3py, 3 runs: 113 to 187 s each on 16 vCPUs (AMD EPYC, Intel Xeon).", "the scattering's phase shifts, for any resonances, 3 runs: 76 to 94 s each on 16 vCPUs (AMD EPYC).", "HSE06 relaxation in VASP (90 atoms): 1,648 s on 32 vCPUs (AMD EPYC).", "HSE06 force constants in VASP, 4 runs (90 atoms): 2,196 to 3,153 s each on 32 vCPUs (AMD EPYC, Intel Xeon).", "PBEsol relaxation in VASP (90 atoms): 302 s on 16 vCPUs (AMD EPYC).", "PBEsol force constants in VASP (90 atoms): 1,739 s on 16 vCPUs (AMD EPYC)."]}